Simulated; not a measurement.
{"kind": "the pinning of a ferroelectric domain wall by a point defect", "material": "ZrO₂", "phase": "the polar orthorhombic phase (Pca2₁), with its long axis a, its polar and spacer layers of oxygen stacked along b, and its polar axis c. Its non-polar parent is taken as the cubic fluorite", "condition": "on its own relaxed lattice", "wall": "180° wall on (100), with the tetragonal pattern reversed and the polar layers in register", "domains": "B is A under the operation (a,b,−c) about a cation's site of the cubic fluorite. The tetragonal pattern is the oxygen columns' alternating shift along a.", "route": "As the wall moves, the threefold oxygens pass through the cations' plane, into the next tetrahedron along c.", "defect": "Al in place of Zr, with a charge of −1", "site": "at (0, 0, 0) of the non-polar parent's cell", "method": "Plane-wave PAW DFT at 0 K, with no applied field and no zero-point energy, in our DFT code, whose builds are named with the runs below. The main method is r²SCAN+rVV10, on whose forces the structures were relaxed. The periodic cell has 192 sites and two walls, and is 42 Å long. Its vectors are held at the clean cell's, midway through a step. The defect repeats every 7.2 Å along the wall, one to 51 Å², and every energy is for that area. A uniform background balances its charge, with no correction. Its images make a charged sheet, whose field can attract a wall that is more polarisable than a domain. One wall was put at 6 places, 2.6 Å apart. At each, the defect began on its own site, wherever the switching had carried that, and its diffusion wasn't searched. Deep in a domain the defect lies 11.9 Å or more from either wall. Each time DFT relaxed it, the learned potential PET-MAD then relaxed 11 shaken copies, and DFT tried the lowest other forms that it found, and those from the wall's other places, if any. PET-MAD also relaxed up to 12 starts each time with one nearby oxygen moved by about 1 Å. DFT tried up to three low forms from those, and any like forms from the other places, short of a hop, which lowered none of the structures. A wall's stated distance leaves out any slide or lean of under a fifth of a step. At its lowest place, the host's moves and any empty site count from a clean cell whose wall lies only about there, which can shift them by 0.1 Å or more. A climbing elastic band joins each place to the next. It began on the clean wall's path, and on another too where PET-MAD found a lower one from other orders of the moving rows. The values in r²SCAN, PBEsol, LDA and HSE06 are single points on the main method's structures, stretched to each one's own lattice, which tend to agree better than separate relaxations would. Our DFT code's energies are on a shifted 2×2×1 k-mesh, at a cutoff of 540 eV (510 in HSE06). Its search for lower electronic states was on for each of those points, which were closed shells, without spin.", "numerical_checks": "For 55 cases in AlN, GaN and ZnO, a cell of 1.5 or 2 times the area, with longer columns, changed 54 bindings by 0.012 eV on average (7% of their mean size, and 0.15 eV at most, though some under 0.04 eV rose by half or more), and one by 0.22 eV, or 46% (GaN's N vacancy with a charge of +3, which took another form in the wider cell). But the barrier through the defect, less the clean wall's, fell in 46 of the 47 that have one, on average by about 100% of its mean size, and in nine enough to change its sign. For three defects in PbTiO₃, at 2.25 times the area, those two changes were 27% and 87%. For six at HfO₂'s Pbca wall, at twice the area, they were 7% and 104%, and for a charged vacancy the second changed sign. At another of HfO₂'s (010) walls three bindings fell by 8 to 38%, most for a charged vacancy that had held the wall partway through a step. So barriers, and such bindings, hold only for the cell that is named. Other walls of fluorites, and the niobates, hadn't been compared so. In 16 cases VASP's bindings on the same structures differed by 4% on average. Three times as many shaken copies changed none of 15 defects in AlN, HfO₂ and PbTiO₃ by over 1 meV, but shakes can miss a lower form altogether. Only fluorites can have had such starts, and the method says if they did. ", "series": ["The 180° wall on (100), with the tetragonal pattern reversed and the polar layers in register, moving so that the threefold oxygens pass through the cations' plane, into the next tetrahedron along c, in ZrO₂, on its own relaxed lattice, with a defect at (0, 0, 0) of the non-polar parent's cell, in a supercell of 192 sites, changing the defect", "The 180° wall on (100), with the tetragonal pattern reversed and the polar layers in register, moving so that the threefold oxygens pass through the cations' plane, into the next tetrahedron along c, with Al in place of a cation, with a charge of −1, at (0, 0, 0) of the non-polar parent's cell, in a supercell of 192 sites, changing the crystal"], "lab_check": "No measured wall energy, barrier or binding energy was found for HfO₂ or ZrO₂, so these values are unchecked. Of the first twelve 180° walls calculated in Hf₀.₅Zr₀.₅O₂, the main method's lowest is the one that is locally Pbca, which is the one that has been imaged (PMC8814215). That is a weak test, since earlier calculations agree. A preprint's line scans find more La at two of HfO₂'s walls than in the domains (arXiv:2603.15041), and our mark, set beforehand, was that La paired with a vacancy binds by over 0.05 eV at more than half of the walls. It does so at four of the six that were calculated, one of them by only 0.07 eV, and the other two give no binding, since the vacancy hops. That too is weak, as it tests only a sign, and our rule for telling a hop was settled after those runs.", "doubts": ["Some of these results are doubtful; see the notes after them."], "frame": "The wall lies in the xy plane, with the domain A above it and B below, and a step moves it upwards, so that B grows. From the non-polar parent, A's cations are shifted against its anions towards +x, and B's towards −x, and at a 90° wall both towards +z as well. A row is a line of atoms along x.", "meanings": "The binding energy is how far the lowest of the wall's places lies below the defect deep in the domain that it prefers. It's about zero or negative for a defect that repels the wall. The highest climb is the largest rise from any place to a later one as the wall passes, where steps beyond those calculated are taken to have the clean barrier.", "binding_energy_eV": {"r²SCAN+rVV10": 0.249, "r²SCAN": 0.225, "PBEsol": 0.234, "LDA": 0.3, "HSE06": 0.219}, "energy_deep_in_B_less_that_deep_in_A_eV": {"r²SCAN+rVV10": -0.005, "r²SCAN": -0.007, "PBEsol": -0.006, "LDA": -0.005, "HSE06": -0.009}, "clean_wall's_barrier_eV": {"r²SCAN+rVV10": 0.077, "r²SCAN": 0.071, "PBEsol": 0.086, "LDA": 0.103, "HSE06": 0.079}, "highest_climb_to_pass_the_defect_upwards_and_downwards_eV": {"r²SCAN+rVV10": [0.328, 0.478], "r²SCAN": [0.3, 0.462], "PBEsol": [0.32, 0.498], "LDA": [0.404, 0.566], "HSE06": [0.301, 0.477]}, "agreement": "The methods agree on the sign of the defect's binding energy to the wall, and span 27% of the largest value. The methods agree on the sign of the highest climb to pass the defect, in the harder direction, less the clean wall's barrier, and span 16% of the largest value.", "as_the_wall_passes": {"states": ["defect deep in A", "wall 6.6 Å below the defect", "top of band 1", "wall 4.0 Å below the defect", "top of band 2", "wall 0.0 Å below the defect", "top of band 3", "wall 0.4 Å above the defect", "top of band 4", "wall 3.1 Å above the defect", "top of band 5", "wall 6.5 Å above the defect", "defect deep in B"], "energies_eV": {"r²SCAN+rVV10": [0.0, 0.046, 0.179, 0.13, 0.225, -0.067, 0.007, -0.254, 0.043, -0.086, 0.074, 0.005, -0.005], "r²SCAN": [0.0, 0.053, 0.189, 0.144, 0.23, -0.091, 0.015, -0.232, 0.051, -0.104, 0.068, 0.006, -0.007], "PBEsol": [0.0, 0.04, 0.18, 0.119, 0.258, -0.052, 0.003, -0.24, 0.026, -0.061, 0.079, 0.002, -0.006], "LDA": [0.0, 0.032, 0.183, 0.106, 0.26, -0.07, -0.029, -0.306, 0.013, -0.059, 0.094, 0.001, -0.005], "HSE06": [0.0, 0.056, 0.204, 0.15, 0.248, -0.119, 0.008, -0.228, 0.05, -0.118, 0.073, 0.004, -0.009]}}, "in_r²SCAN+rVV10": {"clean_wall_energy_mJ_per_m2": 232, "single_domain": {"lattice_Å": {"a": 5.271, "b": 5.06, "c": 5.083}, "change_of_polarisation_as_the_wall_passes_by_Berry_phases_µC_per_cm2": 132.8}, "deep_in_A": {"Al in place of Zr": {"distances_to_the_nearest_counter_ions_Å": [1.9, 1.9, 1.99, 2.01, 2.08, 2.15, 2.8, 3.17], "Bader_charge": 2.59}, "furthest_move_of_a_host_atom": "O, by 0.27 Å"}, "deep_in_B": {"Al in place of Zr": {"distances_to_the_nearest_counter_ions_Å": [1.9, 1.9, 1.99, 2.01, 2.07, 2.16, 2.8, 3.17], "Bader_charge": 2.59}, "furthest_move_of_a_host_atom": "O, by 0.28 Å"}, "at_the_lowest_of_the_wall's_places": {"Al in place of Zr": {"distances_to_the_nearest_counter_ions_Å": [1.83, 1.91, 1.93, 1.95, 2.08, 2.6, 2.99, 3.23], "Bader_charge": 2.59}, "furthest_move_of_a_host_atom": "O, by 0.44 Å"}}, "from_the_last_filled_level_to_the_first_empty_one_on_the_k-mesh_deep_in_A_deep_in_B_and_at_the_lowest_place_eV": {"about": "The charged sheet bends the bands across this cell, which can narrow these by 1 eV or more, and in a squat cell its images can widen them. So they're neither the crystal's gap nor a lone defect's level.", "r²SCAN+rVV10": [3.84, 3.83, 3.57], "HSE06": [4.91, 4.9, 4.62], "with_the_walls_and_no_defect": {"r²SCAN+rVV10": 4.28, "HSE06": 5.4}}, "structure_in_r²SCAN+rVV10": {"about": "The atoms within 3.9 Å of the defect at the lowest of the wall's places, in Å from it.", "atoms": ["Al 0.000 0.000 0.000", "O -0.487 -1.625 -0.692", "O 1.313 0.777 -1.151", "O 0.618 -0.828 1.629", "O -1.096 1.112 1.176", "O -1.163 0.954 -1.435", "O 1.433 1.691 1.351", "O -2.833 -0.827 0.474", "O -0.185 3.153 -0.676", "O 3.083 -0.888 0.569", "Zr -2.294 2.310 -0.213", "O 2.071 -1.798 -1.936", "Zr 0.156 2.280 -2.493", "Zr 2.555 0.085 2.286", "Zr -2.618 0.041 2.341", "Zr 2.618 2.382 -0.206", "O -0.536 -1.014 -3.365", "Zr 0.000 2.356 2.681", "Zr 0.128 -2.699 -2.403", "Zr -2.465 -2.678 -0.206", "Zr 0.078 -2.555 2.603", "Zr -2.436 -0.040 -2.798", "Zr 2.654 -0.025 -2.751"]}, "notes_on_the_results": {"doubts": ["From 3 of its places all or part of the flat wall leant or moved, as it relaxed or in the search for lower forms.", "At its lowest place the wall is partway through a step. Holding it there costs more for a larger area, so the binding depends on the defects' spacing."]}, "run_times": ["r²SCAN+rVV10 relaxation of the unit cell in our DFT code, with starts or steps proposed by the learned potential PET-MAD, and its Berry phases (12 atoms): 42 s on 8 vCPUs (AMD EPYC).", "r²SCAN+rVV10 relaxations and elastic bands of a clean wall in our DFT code, with starts or steps proposed by the learned potential PET-MAD and a rough term for long-range fields (96 atoms): 1,912 s on 16 vCPUs (Intel Xeon).", "r²SCAN+rVV10 single points in our DFT code, with a search for lower electronic states, 3 runs (96 to 192 atoms): 589 to 3,078 s each on 16 vCPUs (Intel Xeon).", "r²SCAN+rVV10 relaxations and elastic bands of the clean wall in the defect's cell, in our DFT code, with starts or steps proposed by the learned potential PET-MAD (192 atoms): 2,374 s on 32 vCPUs (AMD EPYC).", "r²SCAN+rVV10 relaxations of the defect with the wall at one place, in our DFT code, with starts or steps proposed by the learned potential PET-MAD, 8 runs (192 atoms): 200 to 563 s each on 16 vCPUs (AMD EPYC, Intel Xeon).", "r²SCAN+rVV10 relaxations in our DFT code, where the defect's forms at the wall's places differed, from each other's (192 atoms): 1,600 s on 16 vCPUs (AMD EPYC).", "a search by the learned potential PET-MAD for forms of the defect with one anion moved far, and r²SCAN+rVV10 relaxations in our DFT code of any low ones, 8 runs (192 atoms): 90 to 321 s each on 16 vCPUs (AMD EPYC, Intel Xeon).", "r²SCAN+rVV10 elastic bands of one step of the wall, in our DFT code, with starts or steps proposed by the learned potential PET-MAD, 5 runs (192 atoms): 899 to 2,279 s each on 16 vCPUs (AMD EPYC, Intel Xeon).", "r²SCAN relaxation of the unit cell in our DFT code, with starts or steps proposed by the learned potential PET-MAD, and its Berry phases (12 atoms): 49 s on 8 vCPUs (AMD EPYC).", "r²SCAN single points in our DFT code, with a search for lower electronic states, 2 runs (192 atoms): 1,275 to 1,838 s each on 16 vCPUs (AMD EPYC, Intel Xeon).", "PBEsol relaxation of the unit cell in our DFT code, with starts or steps proposed by the learned potential PET-MAD, and its Berry phases (12 atoms): 51 s on 8 vCPUs (AMD EPYC).", "PBEsol single points in our DFT code, with a search for lower electronic states, 2 runs (192 atoms): 203 to 619 s each on 16 vCPUs (AMD EPYC, Intel Xeon).", "LDA relaxation of the unit cell in our DFT code, with starts or steps proposed by the learned potential PET-MAD, and its Berry phases (12 atoms): 42 s on 8 vCPUs (AMD EPYC).", "LDA single points in our DFT code, with a search for lower electronic states, 2 runs (192 atoms): 201 to 744 s each on 16 vCPUs (AMD EPYC, Intel Xeon).", "HSE06 relaxation of the unit cell in our DFT code, with starts or steps proposed by the learned potential PET-MAD (12 atoms): 51 s on 8 vCPUs (AMD EPYC).", "HSE06 single points in our DFT code, with a search for lower electronic states, 2 runs (192 atoms): 3,836 to 10,572 s each on 32 vCPUs (Intel Xeon)."]}